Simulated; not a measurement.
{"formula": "Ba3CaRuO6", "space_group": "R-3c", "property": "Mössbauer parameters", "of": {"nucleus": "99Ru"}, "method": {"name": "r²SCAN", "program": "dft", "known_error": "In our tests its isomer shifts missed 11 measured ones by 0.06 mm/s on average, of a range of 1.9."}, "notes": ["The parameters are for atoms at rest. Velocities are for the γ ray of 89.4 keV. The coupling is eQVzz, for the excited level's tabulated quadrupole moment Q of +231 mb (Stone, IAEA, INDC(NDS)-0833, 2021).", "The hyperfine field rests on the calculated magnetic order, leaves out its orbital and dipolar parts, which can be as large, and isn't given as a value. In our tests on two oxides, with parallel spins, it was 0.9 and 2.9 times the measured one.", "The isomer shift is against Ru metal, from the density at the nucleus by a straight line that is fitted to the measured shifts of 11 sites. Four of those are complex ions, which we calculated in salts of our own choice. We haven't compared this nucleus's calculated couplings with measured ones.", "The gradients are those of the magnetic state, whose order, uneven filling of the orbitals or slight distortion can give a site a gradient or an asymmetry that the structure's symmetry forbids.", "The gradient at Ru depends on how its open d shell is filled, which spin–orbit coupling, left out here, can change. In our tests on four salts of Fe with nearly degenerate d orbitals, the splittings were mostly 1.6 to 3 times too large.", "The remaining notes are on the crystal's structure and ground state.", "r²SCAN can choose the wrong magnetic order, or give one to a crystal that really has none."], "caution": "The crystal's structure or ground state is in some doubt; see the notes after the results.", "structure": {"cell": {"a": 10.308, "c": 11.613}, "sites": [["Ba", "18e", 0.361, 0, 0.25], ["Ca", "6a", 0, 0, 0.25], ["Ru", "6b", 0, 0, 0], ["O", "36f", 0.0198, 0.1686, 0.3956]], "relaxed_in": "r²SCAN", "starting_structure": "a guess, made by putting other elements into another crystal's structure, and relaxing or resizing it with learned potentials"}, "values": {"sites": {"Ru": {"isomer_shift_mm_per_s": -0.27, "quadrupole_coupling_mm_per_s": -1.7, "Vzz_1e21_V_per_m2": -21.9, "asymmetry": 0, "Vzz_axis": "along c", "contact_hyperfine_field_T": null}}}, "ground_state": {"method": "r²SCAN", "program": "dft", "energy_above_hull_meV_per_atom": 0, "magnetic_order": "antiferromagnetic"}, "notes_on_the_results": {"notes": ["At Ru the calculation gives a contact hyperfine field of size 33.8 T.", "By Löwdin's projections, Ru's d orbitals hold 6.24 electrons, and dxy + dx²−y² − (dxz + dyz)/2 − dz² is −0.55, with z along the axis of Vzz. These counts move charge from anions to cations, so they compare only between sites with like neighbours, and to about 0.03 electron. A positive imbalance makes Vzz more positive, but uneven p orbitals, which aren't counted, often outweigh it.", "The remaining notes are on the crystal's structure and ground state.", "Without a U, the gap in r²SCAN of a compound with moments on an open d shell can be several times too narrow.", "The ground state leaves out spin–orbit coupling, which is strong on Ru, and can change or remove the moments, and with them the order and any gap."]}, "run_times": {"this_property": ["r²SCAN single point with electric field gradients (22 atoms, 112 k-points, spin-polarised): 19 s on 16 vCPUs (AMD EPYC).", "r²SCAN single point (22 atoms, 112 k-points, spin-polarised): 24 s on 16 vCPUs (AMD EPYC).", "Together these used 11 vCPU-minutes."]}}